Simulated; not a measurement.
{"property": "migration barrier of a dopant or an impurity", "host": "MgO", "host_structure": "rock-salt", "guest": "Ag", "defect": "interstitial Ag", "charge": 1, "unpaired_electrons": 0, "choice_of_charge": "A rough first look in r²SCAN tried the charges +2, +1 and 0. This one was taken as the lowest of those over part of the gap. It needn't be the stable one at a given Fermi level.", "definition": "The highest point of the lowest path that was found on which the guest can travel without end in at least one direction, counted from the defect's lowest form (a form is a relaxed local minimum), at a fixed charge and spin. As for diffusion in equilibrium, the path needn't pass through that form, though a guest that starts there has to get out of it first. The guest may take a host atom's site while that atom stays beside it (within 3.3 Å for the lowest form, unless the path has a lower one, and about 4.7 Å on the way, or 0.3 Å more in the larger cell). It leaves out the energy to form the defect, and any trapping at others.", "method": "Plane-wave PAW DFT in our DFT code, on the host's r²SCAN lattice, with the supercell fixed and all atoms free. Forms were relaxed from many starts and joined by climbing-image elastic bands, in r²SCAN at 420 eV, in 128 sites with one mean-value k-point. The search then went on from its low forms and hops in 250 sites with the Γ point. In all it took 77 relaxations and 60 bands in r²SCAN. r²SCAN's barrier is from single points on the deciding structures, at 520 eV with one mean-value k-point. HSE06's adds to each of those the change from r²SCAN to HSE06 in the 128-site cell, where both relaxed the forms and the bands. HSE06 had no search of its own. The barrier has no spin polarisation. Single points at 420 eV, with the searches' k-points, then tested the lowest form and the highest saddle against r²SCAN's triplet and, if that lay under 2.5 eV above, against a start with opposite spins. Warnings about magnetism can come from those. A charged cell has a uniform background, and no correction, which would nearly cancel in a barrier. There is no zero-point, thermal, spin–orbit or added dispersion term.", "known_errors": "Against measured barriers of interstitials, r²SCAN missed 13 in covalent semiconductors, mostly silicon, by 0.11 eV on average (at worst 0.75 too low); 5 of H, Li and He in TiO₂, SnO₂ and In₂O₃ by 0.42 eV on average (at worst 1.15 too low); and 10 loosely measured ones, most in nitrides, by 0.43 eV on average (at worst 1.15 too low). HSE06 did about as well. None was of a halogen or in HfO₂, ZrO₂ or Al₂O₃, and a measured barrier can include trapping or be along a harder direction. The search can miss a lower form or path. A second one, with other random starts and twice the effort, moved 3 of 97 barriers by over 0.1 eV. VASP, on the same structures, came within 0.02 eV of 18 r²SCAN barriers of closed-shell defects in hosts with a gap, on average, and 0.11 at worst.", "migration_barrier_eV": {"r2SCAN": 0.09, "HSE06": 0.12}, "r2SCAN_barrier_is_for_travel": "in all three dimensions", "directions": {"about": "These are r²SCAN's as relaxed, and those by extent count from form A. Directions and planes are in the conventional cell, and stand for their equivalents, which together may span more dimensions than one path does. All but the lowest had a lighter search, and so are upper bounds.", "r2SCAN_barriers_by_extent_of_travel_eV": {"in all three dimensions": 0.08}}, "path": {"about": "Structures and energies here are r²SCAN's as relaxed, before the final single points, and energies count from form A. A letter stands for all of a form's copies by symmetry, and a hop may be taken either way. Up to five of the lowest forms are listed, with those on the path. Other atoms than those named may lie well off their sites.", "forms": {"A": {"r2SCAN_energy_eV": 0.0, "is": "Ag between the sites. Nearest to the guest are 2 O at 1.99 Å, 2 Mg at 2.21 Å, 2 O at 2.27 to 2.28 Å and 2 Mg at 2.42 Å."}, "B": {"r2SCAN_energy_eV": 0.03, "is": "Ag between the sites. Nearest to the guest are 4 O at 2.06 to 2.25 Å and 4 Mg at 2.21 to 2.33 Å."}, "C": {"r2SCAN_energy_eV": 0.04, "is": "Ag 0.9 Å from a site of Mg, with a displaced Mg atom 2.2 Å from it. Nearest to the guest are 3 O at 2.06 to 2.07 Å, 1 Mg at 2.22 Å and 3 Mg at 2.47 to 2.48 Å."}}, "hops": [{"hop": 1, "between": ["A", "A"], "largest_moves": "Ag by 1.0 Å", "r2SCAN_energies_along_it_eV": [0.0, 0.04, 0.08, 0.04, 0.0], "is_the_highest": true}, {"hop": 2, "between": ["A", "A"], "largest_moves": "Ag by 0.8 Å", "r2SCAN_energies_along_it_eV": [0.0, 0.02, 0.03, 0.02, 0.0]}], "a_sequence_of_hops_that_repeats": [1, 2], "at_the_highest_saddle": "Nearest to the guest are 2 O at 1.95 Å and 2 Mg at 2.18 Å."}, "r2SCAN_as_relaxed_by_sites_in_the_supercell_eV": {"128": 0.1, "250": 0.08, "128, for the larger cell's form and saddle": 0.12}, "structures": {"about": "The cells are the host's r²SCAN ones. The atoms are those within 4.5 Å of the guest, in Å from it, as r²SCAN relaxed them. The saddle needn't lie beside the lowest form.", "space_group": "Fm-3m (225)", "conventional_cell_ang": [[4.204, 0.0, 0.0], [0.0, 4.204, 0.0], [0.0, 0.0, 4.204]], "supercell_ang": [[0.0, 10.511, 10.511], [10.511, 0.0, 10.511], [10.511, 10.511, 0.0]], "lowest_form": ["Ag 0.00 0.00 0.00", "O 0.58 -1.35 1.35", "O 0.57 1.35 -1.35", "Mg 0.75 -1.47 -1.47", "Mg 0.74 1.48 1.47", "O -1.62 -1.12 -1.13", "O -1.62 1.13 1.13", "Mg -1.72 -1.20 1.21", "Mg -1.72 1.21 -1.20", "Mg 2.60 -1.09 1.09", "Mg 2.60 1.09 -1.09", "O 2.62 -1.08 -1.09", "O 2.62 1.09 1.09", "Mg 0.52 -3.26 1.09", "Mg 0.52 -1.09 3.27", "Mg 0.52 1.10 -3.27", "Mg 0.52 3.27 -1.09", "O 0.53 -3.29 -1.08", "O 0.53 -1.08 -3.29", "O 0.53 1.08 3.29", "O 0.53 3.29 1.08", "Mg -1.60 -3.20 -1.06", "Mg -1.60 -1.06 -3.20", "Mg -1.60 1.06 3.20", "O -1.61 -3.20 1.06", "Mg -1.60 3.20 1.06", "O -1.61 -1.06 3.20", "O -1.61 1.07 -3.20", "O -1.61 3.21 -1.06", "Mg -3.69 -1.06 -1.06", "Mg -3.69 1.07 1.06", "O -3.70 -1.06 1.06", "O -3.70 1.06 -1.06", "O 2.64 -3.20 1.05", "O 2.64 -1.05 3.20", "O 2.64 1.05 -3.20", "O 2.64 3.20 -1.05", "Mg 2.69 -3.24 -1.04", "Mg 2.69 -1.03 -3.25", "Mg 2.69 1.04 3.25", "Mg 2.69 3.25 1.04"], "highest_saddle": ["Ag 0.00 0.00 0.00", "O -1.38 0.00 1.38", "O 1.38 0.00 -1.38", "Mg -1.54 0.00 -1.54", "Mg 1.54 0.00 1.54", "O 1.11 -2.04 1.11", "O -1.11 2.04 -1.11", "O 1.11 2.04 1.11", "O -1.11 -2.04 -1.11", "Mg -1.13 -2.11 1.13", "Mg -1.13 2.11 1.13", "Mg 1.13 2.11 -1.13", "Mg 1.13 -2.11 -1.13", "Mg -3.29 0.00 1.10", "Mg -1.10 0.00 3.29", "Mg 1.10 0.00 -3.29", "Mg 3.29 0.00 -1.10", "O -3.33 0.00 -1.08", "O 1.08 0.00 3.33", "O -1.08 0.00 -3.33", "O 3.33 0.00 1.08", "O -3.20 -2.11 1.05", "O -3.20 2.11 1.05", "O -1.05 2.11 3.20", "O -1.05 -2.11 3.20", "O 1.05 -2.11 -3.20", "O 1.05 2.11 -3.20", "O 3.20 -2.11 -1.05", "O 3.20 2.11 -1.05", "Mg -3.23 2.13 -1.05", "Mg -3.23 -2.13 -1.05", "Mg 1.05 -2.13 3.23", "Mg 1.05 2.13 3.23", "Mg -1.05 2.13 -3.23", "Mg -1.05 -2.13 -3.23", "Mg 3.23 -2.13 1.05", "Mg 3.23 2.13 1.05", "O -1.05 -4.16 1.05", "O -1.05 4.16 1.05", "O 1.05 -4.16 -1.05", "O 1.05 4.16 -1.05", "Mg 1.06 -4.17 1.06", "Mg -1.06 -4.18 -1.06", "Mg -1.06 4.18 -1.06", "Mg 1.06 4.18 1.06"]}, "warnings_in_any_run_including_those_set_aside": {"cutoff_below_recommended": "The cutoff of 420 eV is below the recommended 500 eV.", "barrier_in_doubt": "The path is highest at an end point, so it has no barrier, to the accuracy of force_tolerance.", "neb_end_point": "The last end point is at least 0.019 eV higher than another geometry on the same side of the energy maximum, so the barrier from this end point is underestimated."}, "run_times": ["a first look at one charge, with several r²SCAN relaxations side by side, in our DFT code (129 atoms): 347 s on 16 vCPUs (AMD EPYC).", "a stretch of the search, which is many r²SCAN relaxations and elastic bands, in our DFT code, 3 runs (129 to 251 atoms): 1,015 to 6,531 s each on 16 vCPUs (AMD EPYC).", "r²SCAN single point, in our DFT code, 2 runs (129 atoms): 24 to 26 s each on 16 vCPUs (AMD EPYC).", "r²SCAN single point, at the higher cutoff and on the finer mesh, in our DFT code, 5 runs (251 atoms): 54 to 76 s each on 16 vCPUs (AMD EPYC).", "relaxations in r²SCAN and then in HSE06, in our DFT code, 3 runs (129 atoms): 111 to 217 s each on 16 vCPUs (AMD EPYC).", "elastic bands in r²SCAN and then in HSE06, with their ends' relaxations, in our DFT code, 2 runs (129 atoms): 515 to 737 s each on 16 vCPUs (AMD EPYC).", "HSE06 single point, in our DFT code (129 atoms): 89 s on 16 vCPUs (AMD EPYC).", "r²SCAN single points that test a closed shell against spin-polarised states, in our DFT code, 3 runs (129 to 251 atoms): 65 to 146 s each on 16 vCPUs (AMD EPYC)."]}